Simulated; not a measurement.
{"formula": "CaCo2Ga2B", "space_group": "P4/mmm", "property": "relaxed structure and formation energy", "method": {"name": "r²SCAN", "program": "dft", "known_error": "On magnetic metals in our tests, it missed measured formation enthalpies by 0.08 eV per atom and volumes by 2% on average. Its competing phases and elements may have used any of our builds. Put on one zero, their energies agreed within 0.13 meV per atom in nine of ten, but about one magnetic run in fifty ended in another state."}, "notes": ["A learned potential took the relaxation's first steps, and DFT finished it. No distortion of lower symmetry was looked for, except any that an order of spins or orbitals brings, so the crystal may be unstable against one.", "The hull is built from a list of measured and predicted phases of these elements, in the same method. Most of those were relaxed by a learned potential and then loosely by DFT, which in a few left the potential's cell as it was.", "In our tests the cohesive energies of 22 transition metals missed by 0.4 eV per atom on average, and a compound carries its elements' errors in proportion.", "The states at the Fermi level are averaged over about 0.1 eV.", "Our list of phases has no other structure of this formula, so none was compared.", "r²SCAN puts the magnetic metals Cr, Fe and Co too low in energy beside many of their compounds, so one that has been made can seem unstable, most of all where that element is among its competing phases. In our tests, the formation energies of CoSb, Co₂P, Zr₂Co, HfCo₂, FeGe, FeSi and Cr₃Si lay about 0.1 to 0.2 eV per atom above measured ones, but those of Pt's alloys with Cr or Fe (CrPt₃, FePt, FePt₃ and Fe₃Pt) lay about as far below.", "r²SCAN can give a metal moments that are too large, or that the real one lacks, and can choose the wrong order."], "values": {"formation_energy_eV_per_atom": -0.339, "energy_above_hull_meV_per_atom": 57, "cohesive_energy_eV_per_atom": 4.24, "band_gap_eV": 0.0, "states_at_fermi_level_per_eV_per_atom": 0.31, "unenhanced_sommerfeld_coefficient_mJ_per_K2_per_mol_of_atoms": 0.73, "density_g_per_cm3": 6.03, "volume_Å3_per_atom": 14.13, "magnetic_order": "antiferromagnetic", "kind_of_order_is_decided_in_this_method": true, "net_moment_μB_per_formula_unit": 0.0, "dimensions_of_bonding": 3, "is_polar": false, "nearest_neighbours_Å": {"Co–B": 1.96, "Co–Ga": 2.44, "Ca–B": 2.76}, "neighbours": {"Ca": "2 B at 2.76 Å (180° apart) and 8 Ga at 3.06 Å", "Co": "2 B at 1.96 Å (180° apart), 4 Ga at 2.44 Å and 4 Co at 2.77 Å", "Ga": "4 Co at 2.44 Å, 2 Ga at 2.62 and 2.90 Å and 4 Ca at 3.06 Å", "B": "4 Co at 1.96 Å and 2 Ca at 2.76 Å [BCo₄Ca₂ octahedron]"}, "shortest_distances_of_other_pairs_Å": {"Ca–Co": 3.39, "Ca–Ca": 3.92}, "lowest_mixture_of_other_formulas": [{"formula": "CaGa2", "space_group": "P6_3/mmc", "share_of_atoms": 0.5, "formation_energy_eV_per_atom": -0.601, "structure_is_from": "the Materials Project"}, {"formula": "CoB", "space_group": "Pnma", "share_of_atoms": 0.333, "formation_energy_eV_per_atom": -0.287, "structure_is_from": "the Materials Project"}, {"formula": "Co", "share_of_atoms": 0.167}], "energy_above_that_mixture_meV_per_atom": 57}, "structure": {"cell": {"a": 3.917, "c": 5.527}, "sites": [["Ca", "1a", 0, 0, 0], ["Co", "2e", 0, 0.5, 0.5], ["Ga", "2h", 0.5, 0.5, 0.2374], ["B", "1b", 0, 0, 0.5]], "relaxed_in": "r²SCAN", "before_relaxation": {"source": "a calculated one from the Alexandria database", "space_group": "P4/mmm", "cell": {"a": 3.929, "c": 5.604}, "sites": [["Ca", "1a", 0, 0, 0], ["Co", "2e", 0, 0.5, 0.5], ["Ga", "2h", 0.5, 0.5, 0.2348], ["B", "1b", 0, 0, 0.5]]}}, "notes_on_the_results": {"notes": ["The formation energy is relative to fcc Ca, ferromagnetic fcc Co (lower in r²SCAN than its usual form), α-Ga and α-rhombohedral B."]}, "run_times": {"relaxation_and_ground_state": ["The learned potential PET-OMat, first guess at the structure, which DFT may not use (6 atoms): 8 s on 4 vCPUs (AMD EPYC).", "r²SCAN single point, 12 runs: from 6 s (6 atoms, 96 k-points, spin-polarised) to 20 s (6 atoms, 1,600 k-points, spin-polarised) on 4 vCPUs (AMD EPYC), summing to 2.9 min.", "r²SCAN single point, 8 runs (spin-polarised): from 12 s (24 atoms, 5×5×5 k-mesh, light settings) to 57 s (24 atoms, 400 k-points) on 16 vCPUs (AMD EPYC), summing to 2.9 min.", "r²SCAN relaxation, 8 runs (spin-polarised): from 10 s (12 atoms, 245 k-points, 5 steps) to 71 s (24 atoms, 400 k-points, 4 steps) on 16 vCPUs (AMD EPYC), summing to 3.6 min.", "r²SCAN single point with band energies (12 atoms, 800 k-points, bands at 126 k-points, spin-polarised): 26 s on 16 vCPUs (AMD EPYC).", "Together these used 2.0 vCPU-hours."]}}